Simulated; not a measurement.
{"material": "amorphous BaO on 4H-SiC", "family": "amorphous insulators on GaN and silicon carbide", "design": {"channel": "4H-SiC", "host": "Ba", "guest": null, "share": 0.5, "nitrogen": 0}, "what": "band alignment of amorphous BaO on 4H-SiC(0001)", "method": "The line-up is the mean of 10 stacks in r²SCAN, and the insulator's edges are the median of 6 vibrating cells in dielectric-dependent PBE0. All were quenched with the learned potential PET-MAD. The channel's edges are HSE06's, with spin–orbit coupling. The code is our DFT code, but for the channel's lattice and spin–orbit shift and the permittivity, which are VASP's. The interfaces are abrupt, with no interlayer. A stack has a gap if r²SCAN gives it over 0.3 eV at its one k-point. The others are averaged in, and the barriers are unsound if they are the majority. The optical permittivity is from r²SCAN in VASP.", "check_against_measurements": {"summary": "Barriers for holes were compared with 18 photoemission values from three groups, mostly of simple oxides on GaN. A change of insulator within one group's values was 0.63 eV off, against 1.03 eV for predicting no change, but among the metal oxides alone it was hardly better than predicting no change. Barriers for electrons failed the same check (1.6 eV off, no better than no change), and oxynitrides, the interface's own dipole and the other properties are unchecked.", "properties": {"barrier for holes": {"bar": "missed, with an error in a change of 0.63 eV, where 0.5 was allowed and predicting no change gives 1.03", "least_change_taken_as_resolved": "0.65 eV"}}, "failed": {"barrier for electrons": "an error in a change of 1.63 eV, against a bar of 0.50 and 1.60 for predicting no change"}}, "known_limit": "Against 12 measured cases on GaN and SiC, ten of this method's conduction edges were within about 0.8 eV, as often high as low. MgO's was about 3 eV too low, and that of an oxide of Al and Ti 1.5 eV too high. So a change in the barrier for electrons between insulators was no better than predicting none.", "caveats": ["By our own rule, a cell is partly crystallised if its cations' strongest Bragg peak is over half a perfect crystal's. Glassy ones have 0.15 to 0.4 of it, and some lie between.", "The hybrid's gaps of these glasses can miss those of real films by about 2 eV either way. Silica's is 9.9 eV against a measured 8.9 (Afanas'ev and Stesmans, 2000), and MgO's barriers on GaN are 2.3 eV for holes and 0.1 for electrons, against a measured 1.2 and 2.8 (Supardan and colleagues, 2019)."], "percent_of_stacks_with_a_gap": 100.0, "channel_gap_ev": 3.137, "values": {"electron_barrier_ev": -0.104, "hole_barrier_ev": 0.663, "insulator_gap_ev": 3.696}, "standard_errors_of_sampling": {"electron_barrier_ev": 0.117, "hole_barrier_ev": 0.104, "insulator_gap_ev": 0.052}, "partly_crystallised_but_counted_with_the_rest": {"stacks": "2 of 10", "cells_of_the_glass": "0 of 6"}, "definitions": "The barrier for holes is the channel's valence edge less the insulator's, and that for electrons is the insulator's conduction edge less the channel's. By our own rule, the glass's valence edge passes over one filled level for every 20 anions, which in oxides usually puts it 0.2 to 0.7 eV under the highest, and with nitrogen can put it further. Its conduction edge passes over up to as many empty levels that are spread over fewer than ten atoms.", "run_times": ["r²SCAN and HSE06 on the channel's crystal in our DFT code (8 atoms): 8 s on 16 vCPUs (Intel Xeon).", "melt, quench and vibrations of the glass with PET-MAD, 6 runs (88 atoms): 935 to 1,506 s each on 4 vCPUs (AMD EPYC).", "r²SCAN relaxation of the glass in our DFT code, 6 runs (88 atoms): 201 to 2,735 s each on 16 vCPUs (AMD EPYC, Intel Xeon).", "levels of the glass in our DFT code, once with HSE06 and twice with dielectric-dependent PBE0, 6 runs (88 atoms): 299 to 526 s each on 16 vCPUs (AMD EPYC, Intel Xeon).", "melt and quench of the insulator on the channel with PET-MAD, 10 runs (262 atoms): 591 to 2,908 s each on 16 vCPUs (AMD EPYC, Intel Xeon).", "r²SCAN relaxation of the stack in our DFT code, 10 runs (358 atoms): 234 to 407 s each on 16 vCPUs (AMD EPYC, Intel Xeon)."]}